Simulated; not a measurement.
{"formula": "FeSb2O6", "space_group": "P4_2/mnm", "property": "effective masses", "method": {"name": "HSE06 without spin–orbit coupling or phonons, as the bare bands' conductivity masses, averaged over each edge's carriers at 300 K", "program": "dft"}, "notes": ["The masses are averaged over any magnetic domains, with the moments held in their order, which a real crystal may have lost at 300 K.", "Holes at 300 K, from the DFT code's levels in HSE06, without spin–orbit coupling, which isn't set up here for magnets. The sums are on a k-mesh of 360 points, which is filled where there are carriers. HSE06's levels were found at 78 distinct points, and give a gap of 0.33 eV.", "Spin–orbit coupling on its heavy atoms can change the masses markedly.", "HSE06 can hold up moments and open a false gap in a compound that is really a metal, as many with one d electron or a mixed valence are.", "The remaining notes are on the crystal's structure and ground state.", "r²SCAN+U can choose the wrong magnetic order, or give one to a crystal that really has none."], "caution": "Some of these results are doubtful; see the notes after them.", "structure": {"cell": {"a": 4.688, "c": 9.388}, "sites": [["Fe", "2a", 0, 0, 0], ["Sb", "4e", 0, 0, 0.3322], ["O", "4f", 0.312, 0.312, 0], ["O", "8j", 0.2999, 0.2999, 0.3254]], "relaxed_in": "r²SCAN+U (U = 2.5 eV on Fe)", "starting_structure": "a calculated one from the Materials Project"}, "values": {"electron_mass_mₑ": 0.3, "electron_mass_in_the_lightest_direction_mₑ": 0.27, "electron_mass_in_the_heaviest_direction_mₑ": 0.31, "electron_density_of_states_mass_mₑ": 0.29, "effective_density_of_conduction_states_at_300_K_per_cm3": 3.9e+18, "hole_mass_mₑ": 8.5, "hole_mass_in_the_lightest_direction_mₑ": 4.2, "hole_mass_in_the_heaviest_direction_mₑ": 18, "hole_density_of_states_mass_mₑ": 8.3, "effective_density_of_valence_states_at_300_K_per_cm3": 6e+20}, "ground_state": {"method": "r²SCAN+U", "program": "dft", "energy_above_hull_meV_per_atom": 0, "magnetic_order": "antiferromagnetic", "kind_of_order_is_decided_in_this_method": false}, "notes_on_the_results": {"notes": ["Electrons at 300 K, from the DFT code's levels in HSE06, without spin–orbit coupling, which isn't set up here for magnets. The sums are on a k-mesh of 10,368 points, which is filled where there are carriers. HSE06's levels were found at 67 distinct points, and give a gap of 0.33 eV.", "Over all their valleys, the conductivity mass is 0.31 mₑ in the ab plane and 0.27 along c, with a harmonic mean of 0.30. The density-of-states mass is 0.29 mₑ, and so the complexity factor is 1.0, which is that mass over the conductivity mass's harmonic mean in all three directions, both unrounded, to the power 3/2. Among the calculated states within 0.1 eV of the edge, the next band of its spin lies at least 2.18 eV higher at the same wavevector.", "The magnetic cell is twice as large as the crystal's primitive cell. That folds the bands, so the next band can be the same one, brought from another wavevector.", "The least direct gap is only 0.33 eV. Light masses often go nearly as that gap, and then share HSE06's error in it. Their mean at 300 K can be well above the mass at the edge itself.", "Over all their valleys, the conductivity mass is 17.6 mₑ in the ab plane and 4.17 along c, with a harmonic mean of 8.49. The density-of-states mass is 8.29 mₑ, and so the complexity factor is 1.0, which is that mass over the conductivity mass's harmonic mean in all three directions, both unrounded, to the power 3/2. Among the calculated states within 0.1 eV of the edge, the next band of its spin lies at least 0.06 eV lower at the same wavevector.", "Real carriers in bands so narrow often hop as small polarons, which are left out.", "The remaining notes are on the crystal's structure and ground state.", "The magnetic order is undecided, since the lowest states are too close to rank with confidence.", "The crystal comes out as a metal with its U, which suits insulators: a U favours moments, and an order of charges or orbitals that would open a gap can be missed."], "on_the_method": {"known_error": "We have no test on magnets or on bands so narrow or on so narrow a gap, and in our tests on 15 crystals without moments and with gaps over 1 eV, HSE06's electron masses were typically 10% from the measured ones, while holes' are less sure."}}, "run_times": {"this_property": ["HSE06 single point with band energies, 28 runs (36 atoms, 32 k-points, spin-polarised): from 5.2 min (bands at 1 k-point) to 13 min (bands at 5 k-points) on 32 vCPUs, summing to 4.1 h.", "PBEsol+U single point, 2 runs (36 atoms, 12 k-points, spin-polarised): 25 to 31 s each on 4 vCPUs (AMD EPYC).", "PBEsol+U search for the lowest filling of the orbitals (36 atoms, 12 k-points, spin-polarised, light settings): 81 s on 4 vCPUs (AMD EPYC).", "Together these used 130 vCPU-hours."]}}